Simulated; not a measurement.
{"formula": "Sr2Zn4InAl3", "space_group": "P-4m2", "property": "electric field gradients and quadrupole couplings", "method": {"name": "r²SCAN", "program": "dft", "known_error": "In our tests on 74 crystals, 83 quadrupole couplings of various elements lay typically 10% from the measured ones, and within 25% four times in five, though small ones can be far off."}, "notes": ["The gradients are for atoms at rest. Vzz is the tensor's principal value of largest size. A coupling is the size of eQVzz/h, for the isotope's tabulated quadrupole moment Q (Stone, IAEA, INDC(NDS)-0833, 2021). A site's number counts its element's sites in the structure's order.", "Spin–orbit coupling is left out, which can move the gradients at and beside In. In our tests it moved some heavy elements' by next to nothing, and Bi's in Bi₂Se₃ by over half."], "caution": "Some of these results are doubtful; see the notes after them.", "values": {"sites": {"Sr": {"Vzz_1e21_V_per_m2": 2.3, "asymmetry": 0.14, "isotope": "87Sr", "quadrupole_coupling_size_MHz": 16.9, "highest_NQR_line_MHz": 2.82}, "Zn1": {"Vzz_1e21_V_per_m2": -2.49, "asymmetry": 0.0, "isotope": "67Zn", "quadrupole_coupling_size_MHz": 7.36, "highest_NQR_line_MHz": 2.21}, "Zn2": {"Vzz_1e21_V_per_m2": -2.45, "asymmetry": 0.0, "isotope": "67Zn", "quadrupole_coupling_size_MHz": 7.24, "highest_NQR_line_MHz": 2.17}, "Zn3": {"Vzz_1e21_V_per_m2": -1.57, "asymmetry": 0.29, "isotope": "67Zn", "quadrupole_coupling_size_MHz": 4.63, "highest_NQR_line_MHz": 1.37}, "In": {"Vzz_1e21_V_per_m2": -5.87, "asymmetry": 0.0, "isotope": "115In", "quadrupole_coupling_size_MHz": 110, "highest_NQR_line_MHz": 18.3}, "Al1": {"Vzz_1e21_V_per_m2": -1.5, "asymmetry": 0.0, "Vzz_axis": "along c", "isotope": "27Al", "quadrupole_coupling_size_MHz": 5.32, "highest_NQR_line_MHz": 1.6}, "Al2": {"Vzz_1e21_V_per_m2": -0.03}}}, "structure": {"cell": {"a": 4.395, "c": 11.089}, "sites": [["Sr", "2g", 0, 0.5, 0.2415], ["Zn", "1a", 0, 0, 0], ["Zn", "1b", 0.5, 0.5, 0], ["Zn", "2g", 0, 0.5, 0.6448], ["In", "1c", 0.5, 0.5, 0.5], ["Al", "1d", 0, 0, 0.5], ["Al", "2g", 0, 0.5, 0.8752]], "relaxed_in": "r²SCAN", "starting_structure": "a calculated one from the Alexandria database"}, "ground_state": {"method": "r²SCAN", "program": "dft", "energy_above_hull_meV_per_atom": 49, "magnetic_order": "none"}, "notes_on_the_results": {"notes": ["At Al2, a coarser mesh of k-points changes the gradient by 66%.", "By Löwdin's projections, Al1's p orbital along the axis of Vzz holds 0.99 electrons, and the two across it 0.76 each on average; Al2's p orbital along the axis of Vzz holds 0.98 electrons, and the two across it 0.98 each on average. These counts move charge from anions to cations, so they compare only between sites with like neighbours, and to about 0.03 electron. In our tests such counts followed large changes of a gradient, but not always those of about 10%.", "At Sr, Zn1, Zn2, Zn3 and In, a coarser mesh of k-points may change the gradient by up to a quarter, or by 0.04 × 10²¹ V/m² where it is small.", "At Al2 the asymmetry comes out as 0.73, with Vzz along c (towards a neighbouring Zn), and 27Al's coupling and highest NQR line as 0.102 and 0.028 MHz. Only Vzz is given as a value, and it shows only that the gradient is near zero, since in a metal so small a one may be mostly the k-mesh's noise."]}, "run_times": {"this_property": ["r²SCAN single point with electric field gradients (10 atoms, 1,960 k-points): 24 s on 16 vCPUs (AMD EPYC).", "r²SCAN single point with electric field gradients (10 atoms, 800 k-points): 37 s on 4 vCPUs (AMD EPYC).", "r²SCAN single point (10 atoms, 384 k-points): 32 s on 4 vCPUs (AMD EPYC).", "Together these used 11 vCPU-minutes."]}}